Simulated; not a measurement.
{"formula": "CuGaGeS4", "space_group": "I-4", "property": "refractive index and optical absorption", "method": {"name": "r²SCAN by independent particles, moved to HSE06's gap, without excitons, local fields, phonons or spin–orbit coupling", "program": "dft", "known_error": "In our tests on 54 crystals with direct gaps over 1.2 eV, it missed the refractive index measured below the gap by 3% on average, while Abbe numbers were about a quarter too high, and absorption near the edge was often only half the measured."}, "notes": ["The onsets share the error of HSE06's gap. In our tests on 80 compounds of Cu or Ag, HSE06 missed the measured gap by 0.35 eV on average, and was usually too narrow.", "The remaining notes are on the crystal's structure and ground state.", "r²SCAN puts Cu's and Ag's filled d levels too high, so such a compound's gap is typically 0.6 to 1.1 eV too narrow, and can close."], "values": {"refractive_index_at_long_wavelengths": 2.56, "electronic_permittivity": 6.55, "refractive_index_at_589_nm": 2.76, "refractive_index_at_589_nm_by_polarisation": {"across c": 2.79, "along c": 2.7}, "birefringence_at_long_wavelengths": 0.053, "birefringence_at_589_nm": 0.083, "abbe_number": 8.3, "onset_of_direct_absorption_at_1_per_μm_eV": 2.79, "onset_above_band_gap_eV": 0.03, "onset_of_direct_absorption_at_10_per_μm_eV": 3.14, "direct_absorption_at_589_nm_per_μm": 0, "efficiency_of_an_ideal_solar_cell_0.5_μm_thick_by_direct_absorption_percent": 7.1}, "structure": {"cell": {"a": 5.246, "c": 10.254}, "sites": [["Cu", "2a", 0, 0, 0], ["Ga", "2c", 0, 0.5, 0.25], ["Ge", "2b", 0, 0, 0.5], ["S", "8g", 0.2367, 0.2533, 0.6278]], "relaxed_in": "r²SCAN", "starting_structure": "a calculated one, made by putting other elements into a structure from the Materials Project or the Crystallography Open Database and relaxing it with the learned potential PET-OMat"}, "ground_state": {"method": "r²SCAN", "program": "dft", "energy_above_hull_meV_per_atom": 2, "magnetic_order": "none"}, "notes_on_the_results": {"notes": ["Every transition is moved up by 0.84 eV, which makes the least direct gap 2.76 eV, as in HSE06. That is also its band gap.", "The transition across r²SCAN's least direct gap, at Γ, is allowed: its Kane energy 2|p|²/m is 5.15 eV, as a mean over polarisations (5.5 across c and 4.5 along c). That is summed over the 3 transitions within about 0.03 eV of the lowest.", "The polarisations' onsets lie close together: their spread, from where one reaches 1 per μm to where all do, is 0.02 eV.", "Up to 10 eV, the mean ε₂, smoothed, has peaks of 7.9 at 3.4 eV and 10 at 7.4 eV.", "Sunlight (AM1.5G) offers 3.4 mA/cm² above the band gap of 2.76 eV, of which a film 500 nm thick on a mirror, with no reflection at its front, absorbs 3.2. With only the radiative loss of a perfect absorber with that gap, a film's efficiency would be 7.1%."]}, "run_times": {"this_property": ["HSE06 single point with band energies (7 atoms, 75 k-points, bands at 6 k-points): 57 s on 16 vCPUs (Intel Xeon).", "r²SCAN single point with independent-particle optics, 2 runs (7 atoms, 128 k-points): 7 s (1 k-point for the optics, 12 empty bands) and 56 s (28 empty bands) on 4 vCPUs (AMD EPYC).", "Together these used 19 vCPU-minutes."]}}